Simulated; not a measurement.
{"formula": "Mg3HgTe4", "space_group": "P-43m", "property": "point defect", "of": {"defect": "interstitial H"}, "method": {"name": "r²SCAN+rVV10 supercell at one k-point, searched from several starting structures in PBEsol, corrected for its size, and set against HSE06's band edges", "program": "VASP 6.6.1, with our DFT code for the band edges and the permittivity, and pydefect 0.10.1 for the correction", "known_error": "Hydrogen's levels were 0.07 eV from measured ones on average in eight semiconductors; formation energies were 0.5 eV off for Schottky and Frenkel pairs, nearly all in halides, and a like calculation of neutral oxygen vacancies was 0.8 eV off."}, "notes": ["Charges from +1 to −1 were calculated, in a supercell of 48 atoms whose images lie 11.2 Å apart. There, at one mean-value k-point, away from Γ, VASP relaxed ten defect structures with PBEsol, and then, with r²SCAN+rVV10, the best at each charge that the defect held. A relaxation stops, often at its first step in the second functional, once it is predicted to gain under 4 meV more in the first or 8 meV in the second, and that gain is counted. One that runs out of steps may have up to 50 meV left. The size correction (after Kumagai and Oba) uses a static permittivity of 10.0.", "H₂ is taken as no richer than at 1000 K and 1 bar, and all else is at 0 K.", "Only its likeliest places were calculated, so a lower one may have been missed. Only the nearest neighbours are listed, so longer bonds may be left out.", "The remaining notes are on the crystal's structure and ground state.", "The gap in r²SCAN+rVV10 is typically 20 to 30% too narrow, by our tests.", "With spin–orbit coupling a gap in r²SCAN+rVV10 is usually too narrow, so it needn't be nearer the real one than the gap without."], "structure": {"cell": {"a": 6.459}, "sites": [["Mg", "3c", 0, 0.5, 0.5], ["Hg", "1a", 0, 0, 0], ["Te", "4e", 0.2538, 0.2538, 0.2538]], "relaxed_in": "r²SCAN+rVV10", "starting_structure": "a calculated one, made by putting other elements into a structure from the Materials Project or the Crystallography Open Database and relaxing it with the learned potential PET-OMat"}, "values": {"host_band_gap_eV": 1.99, "stable_charges": [1, -1], "transition_levels": [{"charges": "+1/-1", "above_valence_band_eV": 1.32, "below_conduction_band_eV": 0.67}], "formation_energy_with_fermi_level_at_valence_band_top_eV": {"+1": 0.55, "-1": 3.19}, "formation_energy_with_fermi_level_in_mid_gap_eV": 1.55, "growth_for_these_energies": {"favours_the_defect": "most", "chemical_potentials_from_elements_at_0_K_eV": {"H": -0.71}, "in_equilibrium_with": ["H₂ gas at 1000 K and 1 bar"]}}, "ground_state": {"method": "r²SCAN+rVV10", "program": "our DFT code", "energy_above_hull_meV_per_atom": 10, "magnetic_order": "none"}, "notes_on_the_results": {"notes": ["Aligned by the mean electrostatic potential, HSE06's valence-band top lies 0.25 eV below r²SCAN+rVV10's, and its conduction-band bottom 0.18 eV above r²SCAN+rVV10's, whose gap is 1.55 eV with the supercell's settings. These values leave out spin–orbit coupling, which narrows the ground state's gap by 0.24 eV. Unless it is said below, a deep level stays put while those edges move, so its depth changes by that edge's shift.", "The level (+1/−1) takes more than one electron at once (negative U), and there the charge 0 lies 0.36 eV higher with its electron self-trapped (and its self-interaction taken out).", "At a charge of +1, it has 1 Te at 1.70 Å, and one Hg atom has moved 0.8 Å away from it. At a charge of −1, it has 3 Mg at 2.03 Å.", "The following capture's numbers are only for information, and aren't settled, since one of its two states is never stable. At a charge of 0 the defect can capture a hole from the valence-band top, which frees 1.68 eV. The atoms then move, by 6.9 amu^½ Å in mass-weighted distance, and give 0.54 eV to phonons, so the emission peaks at 1.14 eV. Of that relaxation, 0.08 eV is the correction for the cell's size, mostly for the ions' polarisation beyond it. The motion and its forces are only those within the cell. By the forces that set off that motion, the phonons' mean energy is 109 meV, and so the Huang–Rhys factor is 5.0. That makes the band 0.57 eV wide at half its height in the cold, and 0.58 eV at 300 K. The two states' parabolas cross 0.61 eV up, which is the classical barrier to capture without light. Any error in HSE06's gap passes into these energies. This capture is at the level (+1/0), 1.68 eV above the valence-band top and 0.30 eV below the conduction-band bottom. That isn't among the levels above, since the state at a charge of 0 misses being stable by 0.36 eV where it comes nearest. In that state the electron traps itself. 26% of its orbital is on one Te, with 26% on one Hg, 26% in all on three more Te and 6% on one H, up to 5.3 Å away. The first Te's bond to H, of 1.70 Å, lengthens by 0.20 Å, and its 3 bonds to Mg, of 2.86 Å, shorten by between 0.06 and 0.09 Å. The Te moves 0.19 Å relative to those neighbours.", "With the Fermi level at the valence-band top, the formation energy is 2.23 eV at a charge of 0. By these runs that charge is never stable."]}, "run_times": {"this_property": ["Our DFT code, r²SCAN single point, 2 runs (8 atoms): 6 s (128 k-points) and 9 s (32 k-points) on 4 vCPUs (AMD EPYC).", "Our DFT code, r²SCAN single point with band energies, 3 runs (8 atoms): from 5 s (32 k-points, bands at 4 k-points) to 6 s (5×5×5 k-mesh, bands at 4 k-points) on 4 vCPUs, summing to 17 s.", "Our DFT code, HSE06 single point (8 atoms, 32 k-points): 12 s on 16 vCPUs (AMD EPYC).", "Our DFT code, r²SCAN DFPT Γ-point phonons, permittivity and Born charges with their ground state (8 atoms, 54 k-points, further k-points of its own for the field's response): 3.1 min on 4 vCPUs (Intel Xeon Platinum 8488C).", "pydefect, finite-size charge corrections, 14 runs: 2 to 5 s each on 4 vCPUs (AMD EPYC), summing to 37 s.", "Its runs, timed or not, include those on the perfect crystal, and any on an element, but not those behind its hull of competing phases."]}}